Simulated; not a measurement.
{"formula": "LiAgCu2Cl4", "space_group": "I-42m", "property": "effective masses", "method": {"name": "r²SCAN without spin–orbit coupling or phonons, as the bare bands' conductivity masses, averaged over each edge's carriers at 300 K", "program": "The DFT code and BoltzTraP2 26.3.1"}, "notes": ["A carrier's mass is the harmonic mean over directions.", "The distance to the next band is the least at one k-point, among the states within 0.1 eV of the edge.", "Spin–orbit coupling splits a degenerate valence top, and can make the holes' density-of-states mass lighter.", "The remaining notes are on the crystal's structure and ground state.", "r²SCAN binds monovalent Cu in halides too weakly against divalent Cu and the metal, by 0.3 to 0.5 eV for each Cu atom in our tests against measurement. So it makes the real CuCl, CuBr and CuI unstable, and halides with less Cu too stable.", "r²SCAN puts Cu's and Ag's filled d levels too high, so such a compound's gap is typically 1 to 2 eV too narrow, and can close."], "caution": "Some of these results are doubtful; see the notes after them.", "values": {"electron_mass_mₑ": 0.38, "electron_density_of_states_mass_mₑ": 0.37, "effective_density_of_conduction_states_at_300_K_per_cm3": 5.7e+18, "conduction_bottom_at": "Γ", "distance_to_the_next_conduction_band_eV": 2.49, "hole_mass_mₑ": 3.3, "hole_masses_by_direction_mₑ": {"in the ab plane": 2.7, "along c": 6.1}, "hole_density_of_states_mass_mₑ": 7.1, "effective_density_of_valence_states_at_300_K_per_cm3": 4.7e+20, "valence_top_at": "Γ", "distance_to_the_next_valence_band_eV": 0.0}, "structure": {"cell": {"a": 5.551, "c": 10.974}, "sites": [["Li", "2a", 0, 0, 0], ["Ag", "2b", 0, 0, 0.5], ["Cu", "4d", 0, 0.5, 0.25], ["Cl", "8i", 0.232, 0.232, 0.1361]], "relaxed_in": "r²SCAN", "starting_structure": "a calculated one from the Alexandria database"}, "ground_state": {"method": "r²SCAN", "program": "dft", "energy_above_hull_meV_per_atom": 45, "magnetic_order": "none"}, "notes_on_the_results": {"notes": ["Two bands meet at the valence top, to within 5 meV.", "The gap of these bands, 1.40 eV, is well under HSE06's with spin–orbit coupling, 2.78, so their edges may be other states than the real ones, or have other shapes."], "on_the_method": {"known_error": "We have no test on bands as narrow as its holes', whose masses depend strongly on the functional, and whose real carriers often hop as small polarons."}}, "run_times": {"this_property": ["r²SCAN single point with band energies, 3 runs (8 atoms, 75 k-points): from 13 s (bands at 20 k-points) to 46 s (bands at 168 k-points) on 4 vCPUs (Intel Xeon), summing to 77 s.", "r²SCAN single point with band energies, 3 runs (8 atoms, 75 k-points): from 12 s to 19 s (both of those: bands at 320 k-points) on 16 vCPUs, summing to 46 s.", "BoltzTraP2, band interpolation and Boltzmann transport (8 atoms, 6 bands, 429 irreducible k-points): 20 s on 4 vCPUs (Intel Xeon).", "Together these used 19 vCPU-minutes."]}}